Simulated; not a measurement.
{"formula": "Rb2Se2", "space_group": "P-62m", "property": "point defect", "of": {"defect": "Sb on Se's site", "site": ["Se", "4h", "1/3", "2/3", 0.1969]}, "method": {"name": "DD-RSH-CAM supercell at one k-point, with the atoms held where r²SCAN+rVV10 left them after a search in PBEsol, and corrected for its size", "program": "VASP 6.6.1, with our DFT code for the band gap and the permittivities, and pydefect 0.10.1 for the correction", "known_error": "Four deep acceptors' levels were 0.4 to 1.2 eV deeper than measured."}, "notes": ["Charges from +1 to −1 were calculated, in a supercell of 48 atoms whose images lie 11.1 Å apart. There, at one mean-value k-point, away from Γ, VASP relaxed 13 defect structures with PBEsol, and then, with r²SCAN+rVV10, the best at each charge that the defect held. A relaxation stops, often at its first step in the second functional, once it is predicted to gain under 4 meV more in the first or 8 meV in the second, and that gain is counted. One that runs out of steps may have up to 50 meV left. The size correction (after Kumagai and Oba) uses a static permittivity of 4.7 to 6.8 by axis. Of two sites it is on the one that is lowest at a charge of −1, by 0.05 eV in PBEsol. Its other charges were started only there, and on another site its levels may differ.", "Each charge's spin was chosen at a k-point that splits degenerate levels, and in PBEsol unless another came close there, so a higher one may be the true one. Only the nearest neighbours are listed, so longer bonds may be left out.", "The remaining notes are on the crystal's structure and ground state.", "A real form can lie above another if it is made at high pressure or temperature. DFT can also misrank two forms, as r²SCAN puts rutile above anatase, and hcp Co above bcc.", "The gap in r²SCAN+rVV10 is typically 20 to 30% too narrow, by our tests."], "caution": "Some of these results are doubtful; see the notes after them.", "values": {"host_band_gap_eV": 3.23, "stable_charges": [1, 0, -1], "transition_levels": [{"charges": "+1/0", "above_valence_band_eV": 1.68, "below_conduction_band_eV": 1.55}, {"charges": "0/-1", "above_valence_band_eV": 2.46, "below_conduction_band_eV": 0.77}]}, "structure": {"cell": {"a": 9.272, "c": 6.145}, "sites": [["Rb", "3f", 0.3134, 0, 0], ["Rb", "3g", 0.6479, 0, 0.5], ["Se", "2e", 0, 0, 0.3045], ["Se", "4h", "1/3", "2/3", 0.1969]], "relaxed_in": "r²SCAN+rVV10", "starting_structure": "a calculated one from the Materials Project"}, "ground_state": {"method": "r²SCAN+rVV10", "program": "our DFT code", "energy_above_hull_meV_per_atom": 14, "magnetic_order": "none"}, "notes_on_the_results": {"notes": ["VASP then ran DD-RSH-CAM on three of the defect's structures and on the perfect cell, with the atoms held. Those are the states that were stable in r²SCAN or might become so, and the hybrid hasn't tested any other charge. The valence-band top is the perfect cell's highest level, moved by r²SCAN's step from its k-point to the true top, and the gap of 3.2 eV is DD-RSH-CAM's by our DFT code. DD-RSH-CAM's share of exact exchange falls from 100% at short range to 30% at long range, which is the inverse of the crystal's electronic permittivity, and is half way between at 0.4 Å.", "As the Fermi level rises through the gap, the defect's charge goes from +1 to 0, then −1. (+1/0) lies 1.68 eV above the valence-band top and 1.55 eV below the conduction-band bottom. (0/−1) lies 2.46 eV above the valence-band top and 0.77 eV below the conduction-band bottom.", "Counting from the valence-band top, the study from r²SCAN+rVV10's energies, in HSE06's gap of 1.9 eV, has (+1/0) at 0.68 eV; (0/−1) at 1.64 eV. That puts (+1/0) 1.19 eV and (0/−1) 0.24 eV below HSE06's conduction-band bottom.", "At a charge of −1, it has 2 Se at 2.73 to 3.16 Å, where Se had 1 Se at 2.42 Å, and lies 0.5 Å off the site. At a charge of 0, with one unpaired electron and 68% of the atoms' spin on one Sb, it has 2 Se at 2.67 to 2.87 Å, where Se had 1 Se at 2.42 Å, and lies 0.6 Å off the site. At a charge of +1, with two unpaired electrons and 69% of the atoms' spin on one Sb, it has 1 Se at 2.52 Å, where Se had 1 Se at 2.42 Å, and lies 0.3 Å off the site.", "At a charge of +1, DD-RSH-CAM leaves a force of 1.2 eV/Å, net of any in the perfect cell, on an atom, so that state might gain up to some tenths of an eV by relaxing.", "The remaining notes are on the crystal's structure and ground state.", "The crystal lies 14 meV per atom above another structure of this formula, one built by analogy with a form of RbTe, in space group Pbam."]}, "run_times": {"this_property": ["Our DFT code, r²SCAN DFPT permittivity and Born charges with their ground state (12 atoms, 80 k-points, further k-points of its own for the field's response): 41 s on 16 vCPUs (AMD EPYC).", "Our DFT code, RPA@r²SCAN dielectric matrix at one q-point with its ground state (12 atoms, 2 k-points, 1,909 empty bands, 150 eV screening cutoff): 55 s on 16 vCPUs (AMD EPYC).", "Our DFT code, DD-RSH-CAM single point (12 atoms, 45 k-points): 96 s on 16 vCPUs (AMD EPYC).", "Our DFT code, DD-RSH-CAM's screened stand-in single point with band energies (12 atoms, 45 k-points, bands at 1 k-point): 86 s on 16 vCPUs (AMD EPYC).", "Our DFT code, r²SCAN single point, 2 runs (12 atoms): 17 s (36 k-points) and 27 s (96 k-points) on 4 vCPUs (AMD EPYC).", "Our DFT code, r²SCAN single point with band energies (12 atoms, 36 k-points, bands at 44 k-points): 20 s on 16 vCPUs (AMD EPYC).", "Our DFT code, r²SCAN single point with band energies, 2 runs (12 atoms, 36 k-points): 22 s (bands at 6 k-points) and 25 s (bands at 12 k-points) on 4 vCPUs (AMD EPYC).", "Our DFT code, HSE06 single point with band energies (12 atoms, 45 k-points, bands at 1 k-point): 81 s on 16 vCPUs (AMD EPYC).", "Our DFT code, r²SCAN single point with band energies (12 atoms, 80 k-points, bands at 4 k-points): 17 s on 4 vCPUs (AMD EPYC).", "Our DFT code, r²SCAN DFPT Γ-point phonons, permittivity and Born charges with their ground state (12 atoms, 45 k-points, further k-points of its own for the field's response): 79 s on 16 vCPUs (AMD EPYC).", "pydefect, finite-size charge corrections, 14 runs: 2 to 4 s each on 4 vCPUs (AMD EPYC), summing to 34 s.", "Its runs, timed or not, include those on the perfect crystal, and the semilocal search for the defect's structures."]}}